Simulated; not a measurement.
{"formula": "AgGaGeS4", "space_group": "I-4", "property": "elastic stiffness", "method": {"name": "r²SCAN, from the stresses under strains of about 1% with the atoms relaxed, at 0 K", "program": "dft", "known_error": "In our tests of r²SCAN on semiconductors and insulators without moments, the bulk modulus was typically 6% from the measured one (167 crystals), and the shear modulus 4%, mostly too high (57)."}, "notes": ["The constants are the independent ones, in Voigt's notation, with x along a and y in the plane of a and b.", "The first three moduli are a polycrystal's, as Hill's means of Reuss's and Voigt's bounds, and they give the sound speeds and the Debye temperature. The hydrostatic bulk modulus is a single crystal's, in the limit of zero pressure. The minimum conductivity is Cahill's estimate of what vibrations alone would carry in the same solid fully disordered, at high temperature, and isn't the crystal's.", "An elastically stable crystal can still have unstable vibrations.", "The remaining notes are on the crystal's structure and ground state.", "r²SCAN puts Cu's and Ag's filled d levels too high, so such a compound's gap is typically 0.6 to 1.1 eV too narrow, and can close."], "caution": "The crystal's structure or ground state is in some doubt; see the notes after the results.", "values": {"bulk_modulus_GPa": 40.2, "shear_modulus_GPa": 18.8, "young_modulus_GPa": 48.8, "poisson_ratio": 0.3, "elastically_stable": true, "elastic_constants_GPa": {"C11": 59.4, "C12": 21.8, "C13": 36.5, "C33": 56.5, "C44": 27.2, "C66": 22.7, "C16": -1.1}, "density_g_per_cm3": 3.95, "hydrostatic_bulk_modulus_GPa": 39.9, "bulk_modulus_bounds_GPa": [39.9, 40.5], "shear_modulus_bounds_GPa": [16.8, 20.8], "universal_anisotropy_index": 1.2, "bulk_over_shear_modulus": 2.14, "young_moduli_along_x_y_z_GPa": [35.7, 35.7, 23.7], "linear_compressibilities_along_x_y_z_per_TPa": [10.4, 10.4, 4.26], "longitudinal_sound_speed_km_per_s": 4.07, "transverse_sound_speed_km_per_s": 2.18, "mean_sound_speed_km_per_s": 2.44, "debye_temperature_K": 256, "minimum_lattice_thermal_conductivity_W_per_m_K": 0.58}, "measured": ["Measured on AgGaGeS4 (orthorhombic, Fdd2): density 3.9726 g/cm³ (X-ray density)."], "structure": {"cell": {"a": 5.737, "c": 9.675}, "sites": [["Ag", "2a", 0, 0, 0], ["Ga", "2b", 0, 0, 0.5], ["Ge", "2c", 0, 0.5, 0.25], ["S", "8g", 0.2187, 0.2435, 0.3646]], "relaxed_in": "r²SCAN", "starting_structure": "a calculated one from the Alexandria database"}, "ground_state": {"method": "r²SCAN", "program": "dft", "energy_above_hull_meV_per_atom": 0, "magnetic_order": "none"}, "notes_on_the_results": {"notes": ["The remaining notes are on the crystal's structure and ground state.", "Learned potentials relaxed some other structures of this formula and put them higher, and DFT didn't calculate them, so one may still be lower."]}, "run_times": {"this_property": ["r²SCAN relaxation in a fixed cell for the elastic constants, 3 runs (7 atoms, 5×5×5 k-mesh): from 15 s (1 step) to 26 s (5 steps) on 4 vCPUs (AMD EPYC), summing to 66 s.", "r²SCAN relaxation in a fixed cell for the elastic constants, 2 runs (7 atoms, 5×5×5 k-mesh, 5 steps): 18 s each on 16 vCPUs (AMD EPYC).", "Together these used 14 vCPU-minutes."]}}